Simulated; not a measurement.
{"formula": "Cs4CeNp3Se8", "space_group": "R-3m", "property": "relaxed structure and formation energy", "method": {"name": "r²SCAN+rVV10", "program": "dft", "known_error": "On compounds of Pa to Cm in our tests, with or without rVV10, it missed over 50 measured formation enthalpies by 0.07 to 0.08 eV per atom and 147 volumes by 2.2% on average."}, "notes": ["A learned potential took the relaxation's first steps, and DFT finished it. No distortion of lower symmetry was looked for, except any that an order of spins or orbitals brings, so the crystal may be unstable against one.", "The hull is built from a list of measured and predicted phases of these elements, in the same method. Most of those were relaxed by a learned potential and then loosely by DFT, which in a few left the potential's cell as it was.", "In our tests the cohesive energies of Th to Cm missed by up to 1 eV per atom.", "A label such as Cs1 counts that element's sites, in the structure's order.", "The formation energy is relative to bcc Cs, fcc Ce, α-Np and trigonal Se.", "Our list of phases has no other structure of this formula, so none was compared.", "r²SCAN leaves the 4f electron of trivalent Ce at the Fermi level, which can make an insulator a metal. A partly filled 4f shell has several states in r²SCAN, and a calculation can end in one that is up to 0.1 eV per atom above the lowest.", "A partly filled 5f shell has several states in r²SCAN, and a calculation can end in one that is up to 0.1 eV per atom above the lowest, with another gap and another ranking of the magnetic orders.", "The moments on neptunium are the spins alone, without the orbital moment, which opposes the spin and is usually as large or larger. The real moments on neptunium, and their order, may be quite different, or they may vanish.", "Neptunium has no stable isotope, so this crystal is radioactive.", "Whether the band gap is direct is left open, since the calculated cell, of 32 atoms, is nearly 8 copies of a smaller one, whose bands it folds together. r²SCAN puts the filled 5f levels of neptunium too high and the empty ones too low, so the real gap may be much wider than r²SCAN's.", "r²SCAN+rVV10 can choose the wrong magnetic order, or give one to a crystal that really has none.", "The moment on Ce is the spin alone, without the orbital moment, which opposes the spin and is usually larger."], "caution": "Some of these results are doubtful; see the notes after them.", "structure": {"cell": {"a": 8.725, "c": 24.926}, "sites": [["Cs", "3a", 0, 0, 0], ["Cs", "9e", 0.5, 0, 0], ["Ce", "3b", 0, 0, 0.5], ["Np", "9d", 0.5, 0, 0.5], ["Se", "6c", 0, 0, 0.2298], ["Se", "18h", 0.1654, 0.8346, 0.1032]], "relaxed_in": "r²SCAN+rVV10", "before_relaxation": {"source": "a calculated one from the Alexandria database", "space_group": "R-3m", "cell": {"a": 8.708, "c": 25.13}, "sites": [["Cs", "3a", 0, 0, 0], ["Cs", "9e", 0.5, 0, 0], ["Ce", "3b", 0, 0, 0.5], ["Np", "9d", 0.5, 0, 0.5], ["Se", "6c", 0, 0, 0.2276], ["Se", "18h", 0.1649, 0.8351, 0.1045]]}}, "values": {"formation_energy_eV_per_atom": -1.859, "energy_above_hull_meV_per_atom": 0, "cohesive_energy_eV_per_atom": 4.6, "band_gap_eV": 0.73, "density_g_per_cm3": 6.11, "volume_Å3_per_atom": 34.23, "magnetic_order": "antiferromagnetic", "kind_of_order_is_decided_in_this_method": false, "net_moment_μB_per_formula_unit": 0.0, "dimensions_of_bonding": 3, "is_polar": false, "nearest_neighbours_Å": {"Np–Se": 2.97, "Ce–Se": 2.99, "Cs–Se": 3.59}, "neighbours": {"Cs1": "6 Se at 3.59 Å", "Cs2": "6 Se at 3.61 Å", "Ce": "6 Se at 2.99 Å [CeSe₆ octahedron, angles 85 to 95°]", "Np": "6 Se at 2.97 Å [NpSe₆ octahedron, angles 85 to 95°]", "Se1": "3 Np at 2.97 Å and 3 Cs at 3.61 Å", "Se2": "2 Np at 2.97 Å, 1 Ce at 2.99 Å and 3 Cs (1 at 3.59 and 2 at 3.61 Å)"}, "lowest_mixture_of_other_formulas": [{"formula": "CsNpSe2", "space_group": "P6_3/mmc", "share_of_atoms": 0.75, "formation_energy_eV_per_atom": -1.803, "structure_is_from": "Alexandria"}, {"formula": "CsCeSe2", "space_group": "R-3m", "share_of_atoms": 0.25, "formation_energy_eV_per_atom": -2.023, "structure_is_by_analogy": true}], "energy_above_that_mixture_meV_per_atom": -1}, "notes_on_the_results": {"notes": ["Its opposed spins lie so far apart that its lead over parallel ones probably comes from another filling of the orbitals, and not from their coupling, so the kind of order isn't decided.", "Through its 6 Se, Ce shares edges with 6 Np. Through its 6 Se, Np shares edges with 2 Ce and 4 Np. That count leaves out Cs.", "Its bands and formation energy have no values with spin–orbit coupling, since the further runs for that didn't find the crystal's gap again, even without the coupling. Those runs have no gap, with the coupling or without it."]}, "run_times": {"relaxation_and_ground_state": ["The learned potential PET-OMat, first guess at the structure, which DFT may not use (16 atoms): 13 s on 4 vCPUs (AMD EPYC).", "r²SCAN+rVV10 single point (16 atoms, 25 k-points, spin-polarised): 16 min on 4 vCPUs (Intel Xeon).", "r²SCAN+rVV10 single point, 8 runs (spin-polarised): from 61 s (16 atoms, 4×4×4 k-mesh, light settings) to 22 min (32 atoms, 49 k-points) on 16 vCPUs (Intel Xeon), summing to 54 min.", "r²SCAN+rVV10 single point (16 atoms, 432 k-points, spin-polarised): 13 min on 32 vCPUs (Intel Xeon).", "r²SCAN+rVV10 relaxation, with its SCF unconverged (16 atoms, 50 k-points, spin-polarised): 2.9 min on 16 vCPUs (Intel Xeon).", "r²SCAN+rVV10 relaxation (16 atoms, 50 k-points, spin-polarised, 5 steps): 19 min on 16 vCPUs (Intel Xeon).", "r²SCAN+rVV10 single point, with its SCF unconverged (16 atoms, 432 k-points, spin-polarised): 10 min on 16 vCPUs (Intel Xeon).", "r²SCAN+rVV10 single point with band energies, 3 runs (32 atoms, spin-polarised): from 3.0 min (16 k-points, bands at 8 k-points) to 57 min (49 k-points, bands at 27 k-points) on 16 vCPUs (Intel Xeon), summing to 82 min.", "r²SCAN+rVV10+SOC single point with band energies, with its SCF unconverged, 2 runs (32 atoms, 16 k-points, bands at 8 k-points): 45 to 95 min each on 16 vCPUs (Intel Xeon).", "r²SCAN+rVV10+SOC single point with band energies (32 atoms, 16 k-points, bands at 8 k-points): 71 min on 32 vCPUs (Intel Xeon).", "Together these used 128 vCPU-hours."]}}